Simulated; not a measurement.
{"formula": "V4O5(AsO4)2", "space_group": "P1", "property": "piezoelectric response", "method": {"name": "r²SCAN, from the Berry phases and stresses of strained cells, the Born charges and the vibrations at Γ, at 0 K, with those charges from Berry phases, and with the electronic permittivity in HSE06, in its magnetic order", "program": "dft", "known_error": "In our tests of r²SCAN on three crystals like wurtzite, d₃₃ was 2 to 20% from the measured one, and a soft crystal's coefficients, or those whose electrons' and atoms' parts largely cancel, can be much further off; none of those tests was on a magnet."}, "notes": ["Perturbation theory here doesn't take r²SCAN with spin, so the electronic permittivity, on which k² and g rest in part, is HSE06's. In our tests HSE06's electronic permittivity was 5% below the measured one in MnO, and 7 to 25% below PBEsol+U's in four oxides.", "The coefficients are the independent ones of one domain, in Voigt's notation, with x along a and y in the plane of a and b. e is for a held strain, and d for a free crystal. Both change sign in the inverted crystal.", "The remaining notes are on the crystal's structure and ground state.", "r²SCAN can choose the wrong magnetic order, or give one to a crystal that really has none."], "caution": "Some of these results are doubtful; see the notes after them.", "structure": {"cell": {"a": 4.938, "b": 4.955, "c": 8.803, "alpha": 79.54, "beta": 89.58, "gamma": 80.66}, "sites": [["V", "1a", 0, 0, 0], ["V", "1a", 0.1971, 0.1664, 0.3865], ["V", "1a", 0.4942, 0.2846, 0.7416], ["V", "1a", 0.7703, 0.8267, 0.3251], ["As", "1a", 0.5175, 0.4963, 0.0959], ["As", "1a", 0.952, 0.7339, 0.685], ["O", "1a", 0.0302, 0.039, 0.2126], ["O", "1a", 0.1922, 0.619, 0.0416], ["O", "1a", 0.2384, 0.1371, 0.895], ["O", "1a", 0.2866, 0.6481, 0.7305], ["O", "1a", 0.3799, 0.2028, 0.5835], ["O", "1a", 0.4669, 0.8062, 0.4063], ["O", "1a", 0.5186, 0.266, 0.2646], ["O", "1a", 0.6775, 0.7675, 0.1193], ["O", "1a", 0.6867, 0.326, 0.9636], ["O", "1a", 0.7923, 0.9296, 0.8109], ["O", "1a", 0.8051, 0.4628, 0.6663], ["O", "1a", 0.9364, 0.9455, 0.5045], ["O", "1a", 0.9975, 0.4849, 0.3652]], "relaxed_in": "r²SCAN", "starting_structure": "a calculated one from the Materials Project"}, "values": {"largest_longitudinal_e_C_per_m2": 0.68, "largest_longitudinal_d_pC_per_N": 4.5, "largest_shear_d_pC_per_N": 8.7, "size_of_hydrostatic_d_pC_per_N": 2.8, "largest_longitudinal_g_mV_m_per_N": 33.8, "largest_thickness_coupling_k2_percent": 2.0, "largest_shear_thickness_coupling_k2_percent": 4.2, "largest_clamped_film_e31f_C_per_m2": 0.85, "largest_harvesting_figure_GPa": 5.4, "e_C_per_m2": {"e11": -0.34, "e12": 0.09, "e13": 0.28, "e14": -0.27, "e15": 0.01, "e16": 0.35, "e21": 0.18, "e22": -0.15, "e23": -0.15, "e24": 0.12, "e25": -0.2, "e26": -0.03, "e31": -0.11, "e32": -0.03, "e33": -0.63, "e34": 0.06, "e35": 0.01, "e36": -0.31}, "d_pC_per_N": {"d11": -2.6, "d12": 1.9, "d13": 1.6, "d14": -4.6, "d15": 1.0, "d16": 4.0, "d21": 2.0, "d22": -1.8, "d23": -1.0, "d24": 2.4, "d25": -3.8, "d26": -0.1, "d31": -0.2, "d32": 0.3, "d33": -2.6, "d34": 1.4, "d35": -0.2, "d36": -3.7}}, "ground_state": {"method": "r²SCAN", "program": "dft", "energy_above_hull_meV_per_atom": 24, "magnetic_order": "antiferromagnetic", "kind_of_order_is_decided_in_this_method": false}, "notes_on_the_results": {"notes": ["For one entry of the Born tensor of the site O13, r²SCAN gives −1.64 e and HSE06 gives −4.10 e. So large a difference is rare in our runs, and either calculation's Born charges may be far off, as may any figure that rests on them.", "Elastic constants, with the atoms free and no field: C₁₁ = 192, C₁₂ = 75.1, C₁₃ = 67.5, C₂₂ = 173, C₂₃ = 60.0, C₃₃ = 247, C₄₄ = 70.4, C₅₅ = 64.9 and C₆₆ = 81.9 GPa, among others.", "The longitudinal e is largest in size along (x, y, z) = (−0.30, −0.20, 0.93), at −0.68 C/m². Of that, +0.04 comes from the electrons with the atoms held, and −0.72 from the atoms' shifts.", "A plate's most nearly longitudinal thickness vibration has a coupling k² of up to 2.0%, with the plate's normal along (x, y, z) = (−0.41, −0.36, 0.84). Along it, the static permittivity with the cell held is 10.9, and the stiffness against stretching is 221 GPa. A shear thickness vibration's k² is up to 4.2%, with the normal along (x, y, z) = (−0.73, 0.04, 0.69). Its motion is along (x, y, z) = (−0.47, 0.74, −0.47), with an e of 0.65 C/m² in size and a stiffness at zero field of 83.7 GPa. The static permittivity along that normal is 13.0.", "In a film that its substrate holds in the plane, the transverse coefficient e₃₁,f, which is the charge on its faces for a stretch in the plane, is up to 0.85 C/m² in size, with the film's normal along (x, y, z) = (−0.76, 0.58, 0.29). With that normal, e₃₁,f is −0.85 C/m² for a stretch along (x, y, z) = (−0.08, −0.53, 0.84), against −0.37 for one across that. Of the −0.85, +0.09 comes from the electrons with the atoms held, and −0.94 from the atoms' shifts. The harvesting figure e₃₁,f²/ε is up to 5.4 GPa, with the normal along (x, y, z) = (−0.77, 0.57, 0.29), where the film's relative permittivity is 15.1.", "In size, the largest longitudinal d is 4.5 pC/N, along (x, y, z) = (−0.85, 0.43, 0.30). The largest voltage coefficient g of a plate with electrodes on its faces, which is d over the free crystal's permittivity, both along its normal, is 33.8 mV m/N, along (x, y, z) = (−0.50, −0.47, 0.73). The largest shear coefficient of any cut is 8.7 pC/N in size, with the field along (x, y, z) = (−0.66, 0.75, −0.09), and the shear in a plane that contains the field. The hydrostatic coefficient, which is the polarisation that an equal pressure on all sides gives, is 2.8 pC/N in size.", "For comparison, the crystal was relaxed again and calculated wholly in PBEsol, with a U of 2.4 eV on V. Its volume there is 0.1% larger. Its gap on the k-mesh is then 1.33 eV. That gives a largest longitudinal e of 0.71 C/m² and d of 4.4 pC/N. That relaxation, and any run in PBEsol with phonons or Berry phases, count in this record's times, but not in its values.", "The remaining notes are on the crystal's structure and ground state.", "The magnetic order is undecided, since the lowest states are too close to rank with confidence.", "The gap depends on the order: in r²SCAN and on the same k-points, another state, with a net moment of 4.0 μB per formula unit, has a gap that is 0.09 eV narrower.", "Without a U, the gap in r²SCAN of a compound with moments on an open d shell can be several times too narrow."]}, "run_times": {"this_property": ["r²SCAN finite-difference Γ-point phonons with their ground state (38 atoms, 60 k-points, spin-polarised): 2.0 h on 16 vCPUs (Intel Xeon).", "r²SCAN single point with Berry-phase polarisation, 128 runs (38 atoms, spin-polarised): from 54 s to 6.1 min (both of those: 120 k-points) on 16 vCPUs, summing to 5.7 h.", "HSE06 single point (38 atoms, 24 k-points, spin-polarised): 68 s on 16 vCPUs (AMD EPYC).", "HSE06 DFPT permittivity and Born charges with their ground state (38 atoms, 24 k-points, further k-points of its own for the field's response, spin-polarised): 22 min on 32 vCPUs (Intel Xeon).", "PBEsol+U single point, 3 runs (38 atoms, spin-polarised): from 27 s to 57 s (both of those: 30 k-points) on 16 vCPUs, summing to 2.3 min.", "PBEsol+U search for the lowest filling of the orbitals (38 atoms, 8 k-points, spin-polarised, light settings): 2.2 min on 4 vCPUs (Intel Xeon).", "PBEsol+U relaxation (38 atoms, 30 k-points, spin-polarised, 8 steps): 1.7 min on 16 vCPUs (Intel Xeon).", "PBEsol+U single point with band energies, 2 runs (38 atoms, 112 k-points, spin-polarised): 1.8 min (bands at 105 k-points) and 3.2 min (bands at 75 k-points) on 16 vCPUs.", "PBEsol+U DFPT Γ-point phonons, permittivity and Born charges with their ground state (38 atoms, 60 k-points, further k-points of its own for the field's response, spin-polarised): 65 min on 16 vCPUs (Intel Xeon).", "PBEsol+U single point with Berry-phase polarisation, 13 runs (38 atoms, 100 k-points, spin-polarised): 48 s to 3.2 min each on 16 vCPUs, summing to 31 min.", "Together these used 164 vCPU-hours."]}}